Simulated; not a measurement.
{"layers_of": "I", "formula": "I", "series": "Only the coverage changes.", "face": "W(110)", "about": "Part of a network of reactions for the thermal atomic layer deposition of W on itself. The slab was cut from the crystal at rev-vdW-DF2's lattice (a = 3.172 Å), and is 6.7 Å thick, with its lowest 50% of atoms held. In rev-vdW-DF2's tests of this slab with Cl, CO and an adatom, a finer k-mesh than the energies' moved an energy of adsorption by up to 0.04 eV (2.1%), a wider cell (where the site was the same) by 0.010 eV (0.5%), and more held layers by 0.02 eV (0.8%), where the percentages are of those energies' mean size.", "method": "Plane-wave PAW DFT in our DFT code. rev-vdW-DF2 made the structures and vibrations, from starts that learned potentials proposed, and r²SCAN+rVV10, optB88-vdW and RPBE are single points on those structures. optB88-vdW is close kin to rev-vdW-DF2, so their agreement shows little. RPBE has no dispersion, so it binds large fragments too weakly, to the slab and to each other. A star marks what is adsorbed. Energies are electronic, with no zero-point energy unless they say so. PET-MAD ran with D3 dispersion. The slab is W64, with its lowest 32 atoms held, in a cell of 1.14 nm² by 22.5 Å, with a dipole correction. Its k-mesh is 3×3 for structures and 3×3 for energies, which are extrapolated from a Gaussian smearing of 0.2 eV. Each energy had a search for lower electronic states. rev-vdW-DF2's also tested for a magnet, and the other methods have spin only where it found one. Each layer is the lowest that was found with every copy whole and touching the slab, and with no atom of the slab over about 1.8 Å from its site. It has to repeat with the cell, so an order that doesn't fit is missed. Copies may not come within bonding distance, of about 1.25 single bonds, except by metal, Si or B atoms, or as bare P. Nothing here tests a layer against breaking up, or against a compound of the film.", "known_errors": ["Against 9 binding energies of H, O and small molecules on Ru, Rh and Ir, derived from measurements, the mean absolute error was 0.33 eV (29% of the mean size) in rev-vdW-DF2, 0.49 (43%) in r²SCAN+rVV10, 0.33 (29%) in optB88-vdW and 0.29 (25%) in RPBE. In rev-vdW-DF2, all of them were too strong. RPBE's error is mostly that of NH₃ and two alkanes, which it binds too weakly or not at all. In rev-vdW-DF2, 7 differences between them of over 0.2 eV (0.61 on average) were 25% off, and 100% had the right sign. So rev-vdW-DF2 missed our pass mark (0.2 eV and 25%, with differences under 50% off and 85% right in sign). Trends between faces are barely tested. No measured case had a halogen, a precursor or a large ligand, or was on Mo or a compound.", "Against the 7 densest layers seen in vacuum on Ru and Rh, the mean absolute error was 0.10 of a layer (17% of the mean size) in rev-vdW-DF2, 0.14 (23%) in r²SCAN+rVV10, 0.10 (17%) in optB88-vdW and 0.08 (14%) in RPBE. Ours end where one more molecule binds by under 30 kT, partly at assumed temperatures, and Cl's and Br's were 56% and 31% too dense in rev-vdW-DF2, though slow sticking may limit the measured ones. Against 2 measured falls of binding with coverage on Ru, the mean absolute error was 0.18 eV (41% of the mean size) in rev-vdW-DF2, 0.15 (34%) in r²SCAN+rVV10, 0.18 (40%) in optB88-vdW and 0.07 (16%) in RPBE. So rev-vdW-DF2 met our pass mark (20% in the layers, and 0.2 eV and 50% in the falls). No measured case was of a large ligand, or on Mo or a compound.", "For 42 random fragments and faces, a search twice as long from another seed differed by 0.010 eV a copy on average over 216 counts (4% of their mean change with coverage), and 0.24 at worst, where no atom of the slab had moved by over 0.8 Å. Where one had, it was 0.037 eV a copy on average over 69 counts (11% of their mean change with coverage), and 0.23 at worst.", "In 54 random cases with no spin in the narrower cells, VASP's r²SCAN+rVV10 gave the changes in a copy's mean energy with coverage within 0.011 eV of this program's on average (2.4% of their mean size), and 0.05 eV at worst."], "search": "At each count the learned potential PET-MAD began 64 to 80 relaxations, of ordered and random arrangements and of changes to the lowest. Another learned potential also ranked the lowest, with short anneals. DFT relaxed up to 4 of each count, and a lower one may exist.", "reaction": "½ I2(g) → I*", "how_to_read": "A further copy's energy is the mean for those added since the row before. Structures have z from the clean slab's highest atom. Only the last listed copy vibrates, with everything else still, and it needn't be a typical one.", "clean_face_in_rev-vdW-DF2": {"sides_Å": [[10.99, 0.0], [-3.66, 10.36]], "repeats_of_its_smallest_cell": 16, "work_function_eV": 5.02, "highest_atoms_Å": "W 0.00 0.00 -2.17; W -0.92 2.59 -2.17; W -1.83 5.18 -2.17; W -2.75 7.77 -2.17; W 2.75 0.00 -2.17; W 1.83 2.59 -2.17; W 0.92 5.18 -2.17; W 0.00 7.77 -2.17; W 5.49 0.00 -2.17; W 4.58 2.59 -2.17; W 3.66 5.18 -2.17; W 2.75 7.77 -2.17; W 8.24 0.00 -2.17; W 7.32 2.59 -2.17; W 6.41 5.18 -2.17; W 5.49 7.77 -2.17; W 0.92 1.30 0.00; W 0.00 3.88 0.00; W -0.92 6.47 0.00; W -1.83 9.06 0.00; W 3.66 1.30 0.00; W 2.75 3.88 0.00; W 1.83 6.47 0.00; W 0.92 9.06 0.00; W 6.41 1.29 0.00; W 5.49 3.89 0.00; W 4.58 6.47 0.00; W 3.66 9.06 0.00; W 9.16 1.29 0.00; W 8.24 3.88 0.00; W 7.32 6.47 0.00; W 6.41 9.06 0.00"}, "layers": [{"copies": 1, "per_nm²": 0.9, "each_further_copy_eV": {"rev-vdW-DF2": -2.52, "r²SCAN+rVV10": -2.81, "optB88-vdW": -2.46, "RPBE": -2.01, "range": "0.80 eV, 33% of their mean size (0.35 eV without RPBE)", "signs": "agree"}, "in_rev-vdW-DF2": {"copies_by_their_bonds": {"I to 3 W": 1}, "bonds_to_the_slab_Å": {"I–W": "2.83 to 2.88"}, "mean_bader_charge_e": -0.35, "work_function_eV": 4.71, "largest_move_of_a_slab_atom_Å": 0.08, "the_last_copy's_wavenumbers_cm-1": "63 69 125", "structure_Å": "I 3.26 7.41 2.31"}}, {"copies": 2, "per_nm²": 1.8, "each_further_copy_eV": {"rev-vdW-DF2": -2.53, "r²SCAN+rVV10": -2.8, "optB88-vdW": -2.48, "RPBE": -1.98, "range": "0.82 eV, 34% of their mean size (0.32 eV without RPBE)", "signs": "agree"}, "mean_of_all_copies_eV": {"rev-vdW-DF2": -2.53, "r²SCAN+rVV10": -2.8, "optB88-vdW": -2.47, "RPBE": -1.99}, "in_rev-vdW-DF2": {"copies_by_their_bonds": {"I to 3 W": 2}, "bonds_to_the_slab_Å": {"I–W": "2.84 to 2.88"}, "to_the_nearest_other_copy_Å": "4.51", "mean_bader_charge_e": -0.36, "work_function_eV": 4.46, "largest_move_of_a_slab_atom_Å": 0.07, "the_last_copy's_wavenumbers_cm-1": "62 71 124", "structure_Å": "I -0.39 2.22 2.31; I 7.72 8.14 2.32"}}, {"copies": 3, "per_nm²": 2.6, "each_further_copy_eV": {"rev-vdW-DF2": -2.51, "r²SCAN+rVV10": -2.75, "optB88-vdW": -2.47, "RPBE": -1.95, "range": "0.80 eV, 33% of their mean size (0.28 eV without RPBE)", "signs": "agree"}, "mean_of_all_copies_eV": {"rev-vdW-DF2": -2.52, "r²SCAN+rVV10": -2.78, "optB88-vdW": -2.47, "RPBE": -1.98}, "in_rev-vdW-DF2": {"copies_by_their_bonds": {"I to 3 W": 3}, "bonds_to_the_slab_Å": {"I–W": "2.84 to 2.90"}, "to_the_nearest_other_copy_Å": "4.50", "mean_bader_charge_e": -0.37, "work_function_eV": 4.3, "largest_move_of_a_slab_atom_Å": 0.06, "the_last_copy's_wavenumbers_cm-1": "61 66 121", "structure_Å": "I 3.28 7.40 2.34; I 4.05 2.96 2.32; I -0.39 2.22 2.34"}}, {"copies": 4, "per_nm²": 3.5, "each_further_copy_eV": {"rev-vdW-DF2": -2.62, "r²SCAN+rVV10": -2.9, "optB88-vdW": -2.57, "RPBE": -2.07, "range": "0.83 eV, 33% of their mean size (0.33 eV without RPBE)", "signs": "agree"}, "mean_of_all_copies_eV": {"rev-vdW-DF2": -2.55, "r²SCAN+rVV10": -2.81, "optB88-vdW": -2.49, "RPBE": -2.0}, "in_rev-vdW-DF2": {"copies_by_their_bonds": {"I to 3 W": 4}, "bonds_to_the_slab_Å": {"I–W": "2.84 to 2.89"}, "to_the_nearest_other_copy_Å": "4.87", "mean_bader_charge_e": -0.38, "work_function_eV": 4.1, "largest_move_of_a_slab_atom_Å": 0.07, "the_last_copy's_wavenumbers_cm-1": "61 70 123", "structure_Å": "I 2.24 8.13 2.32; I 2.34 2.23 2.32; I -3.15 2.23 2.32; I -3.26 8.12 2.32"}}, {"copies": 5, "per_nm²": 4.4, "each_further_copy_eV": {"rev-vdW-DF2": -2.15, "r²SCAN+rVV10": -2.35, "optB88-vdW": -2.12, "RPBE": -1.5, "range": "0.85 eV, 42% of their mean size (0.23 eV without RPBE)", "signs": "agree"}, "mean_of_all_copies_eV": {"rev-vdW-DF2": -2.47, "r²SCAN+rVV10": -2.72, "optB88-vdW": -2.42, "RPBE": -1.9}, "in_rev-vdW-DF2": {"copies_by_their_bonds": {"I to 3 W": 5}, "bonds_to_the_slab_Å": {"I–W": "2.81 to 3.04"}, "to_the_nearest_other_copy_Å": "3.89 to 4.61", "mean_bader_charge_e": -0.37, "work_function_eV": 4.06, "largest_move_of_a_slab_atom_Å": 0.08, "the_last_copy's_wavenumbers_cm-1": "65 70 121", "structure_Å": "I 7.46 8.05 2.40; I -1.25 4.74 2.36; I -0.21 10.09 2.36; I 4.15 4.85 2.32; I 7.70 0.38 2.32"}}, {"copies": 6, "per_nm²": 5.3, "each_further_copy_eV": {"rev-vdW-DF2": -2.09, "r²SCAN+rVV10": -2.28, "optB88-vdW": -2.07, "RPBE": -1.39, "range": "0.89 eV, 45% of their mean size (0.21 eV without RPBE)", "signs": "agree"}, "mean_of_all_copies_eV": {"rev-vdW-DF2": -2.4, "r²SCAN+rVV10": -2.65, "optB88-vdW": -2.36, "RPBE": -1.81}, "in_rev-vdW-DF2": {"copies_by_their_bonds": {"I to 3 W": 6}, "bonds_to_the_slab_Å": {"I–W": "2.80 to 3.04"}, "to_the_nearest_other_copy_Å": "3.72 to 4.02", "mean_bader_charge_e": -0.37, "work_function_eV": 4.03, "largest_move_of_a_slab_atom_Å": 0.1, "the_last_copy's_wavenumbers_cm-1": "56 81 123", "structure_Å": "I 7.93 2.21 2.36; I 5.99 7.09 2.38; I -2.92 10.18 2.36; I 0.17 5.36 2.36; I 3.98 2.97 2.36; I 2.25 8.44 2.38"}}, {"copies": 7, "per_nm²": 6.1, "each_further_copy_eV": {"rev-vdW-DF2": -1.66, "r²SCAN+rVV10": -1.85, "optB88-vdW": -1.63, "RPBE": -0.95, "range": "0.90 eV, 59% of their mean size (0.22 eV without RPBE)", "signs": "agree"}, "mean_of_all_copies_eV": {"rev-vdW-DF2": -2.3, "r²SCAN+rVV10": -2.53, "optB88-vdW": -2.26, "RPBE": -1.69}, "in_rev-vdW-DF2": {"copies_by_their_bonds": {"I to 3 W": 4, "I to 2 W": 2, "I to 4 W": 1}, "bonds_to_the_slab_Å": {"I–W": "2.79 to 3.12"}, "to_the_nearest_other_copy_Å": "3.71 to 3.90", "mean_bader_charge_e": -0.36, "work_function_eV": 4.14, "largest_move_of_a_slab_atom_Å": 0.11, "the_last_copy_is_bonded": "I to 3 W", "the_last_copy's_wavenumbers_cm-1": "65 78 124", "structure_Å": "I -0.76 8.00 2.34; I 6.26 -0.37 2.38; I 2.90 5.55 2.38; I 2.60 1.45 2.60; I -0.91 2.59 2.27; I 6.55 3.73 2.60; I 6.25 7.53 2.34"}}, {"copies": 8, "per_nm²": 7.0, "each_further_copy_eV": {"rev-vdW-DF2": -1.49, "r²SCAN+rVV10": -1.56, "optB88-vdW": -1.46, "RPBE": -0.64, "range": "0.92 eV, 71% of their mean size (0.10 eV without RPBE)", "signs": "agree"}, "mean_of_all_copies_eV": {"rev-vdW-DF2": -2.2, "r²SCAN+rVV10": -2.41, "optB88-vdW": -2.16, "RPBE": -1.56}, "in_rev-vdW-DF2": {"copies_by_their_bonds": {"I to 3 W": 8}, "bonds_to_the_slab_Å": {"I–W": "2.76 to 3.00"}, "to_the_nearest_other_copy_Å": "3.79 to 3.80", "mean_bader_charge_e": -0.36, "work_function_eV": 4.1, "largest_move_of_a_slab_atom_Å": 0.1, "the_last_copy's_wavenumbers_cm-1": "64 71 122", "structure_Å": "I 9.22 3.19 2.42; I 1.89 8.37 2.42; I 1.89 0.60 2.42; I 5.56 5.78 2.42; I 1.77 4.58 2.42; I 5.43 9.75 2.42; I -1.89 7.17 2.42; I 5.43 1.99 2.42"}}, {"copies": 9, "per_nm²": 7.9, "each_further_copy_eV": {"rev-vdW-DF2": -0.16, "r²SCAN+rVV10": -0.28, "optB88-vdW": -0.09, "RPBE": 0.64, "range": "0.92 eV, 315% of their mean size (0.19 eV without RPBE)", "signs": "differ, but only by RPBE's"}, "mean_of_all_copies_eV": {"rev-vdW-DF2": -1.97, "r²SCAN+rVV10": -2.17, "optB88-vdW": -1.93, "RPBE": -1.32}, "in_rev-vdW-DF2": {"copies_by_their_bonds": {"I to 3 W": 4, "I to 4 W": 3, "I to 1 W": 2}, "bonds_to_the_slab_Å": {"I–W": "2.68 to 3.13"}, "to_the_nearest_other_copy_Å": "3.51 to 3.67", "mean_bader_charge_e": -0.34, "work_function_eV": 4.21, "largest_move_of_a_slab_atom_Å": 0.2, "the_last_copy_is_bonded": "I to 3 W", "the_last_copy's_wavenumbers_cm-1": "81 95 123", "structure_Å": "I 1.83 2.59 2.34; I 9.06 3.01 2.42; I -3.86 10.08 2.23; I 3.66 9.07 2.88; I 0.19 6.00 2.42; I 3.86 5.46 2.23; I -0.19 9.54 2.42; I 7.33 6.47 2.88; I 5.59 2.17 2.42"}}], "denser_layers": "With 10 copies PET-MAD's relaxations left no such layer: two copies came within bonding distance (33 starts); a copy rose out of contact with the slab (31 starts). DFT didn't try that count. So the last row is where the search ended, and a real layer may saturate before or after it.", "whether_the_methods_agree_on_further_copies": {"margin_eV": 0.05, "on_each_member's_sign": {"agree": 8, "disagree": 1}, "on_each_pair's_order": {"agree": 33, "disagree": 0, "too_close_to_tell": 3}}, "run_times": ["a search for a fragment's layers with the learned potential PET-MAD (74 atoms): 572 s on 16 vCPUs (Intel Xeon).", "anneals by molecular dynamics, and relaxations with a learned potential, and not DFT, 9 runs (65 to 73 atoms): 42 to 142 s each on one shared H100.", "relaxations with a learned potential, and not DFT, 9 runs (65 to 73 atoms): 1 to 2 s each on one shared H100.", "rev-vdW-DF2 relaxation of a slab in our DFT code, 34 runs (64 to 73 atoms): 75 to 737 s each on 16 vCPUs (AMD EPYC, Intel Xeon).", "rev-vdW-DF2 single point on a slab in our DFT code, with a search for lower electronic states, 11 runs (64 to 73 atoms): 35 to 1,402 s each on 16 vCPUs (AMD EPYC, Intel Xeon).", "r²SCAN+rVV10 single point on a slab in our DFT code, with a search for lower electronic states, 10 runs (64 to 73 atoms): 124 to 455 s each on 16 vCPUs (AMD EPYC, Intel Xeon).", "optB88-vdW single point on a slab in our DFT code, with a search for lower electronic states, 10 runs (64 to 73 atoms): 38 to 206 s each on 16 vCPUs (AMD EPYC, Intel Xeon).", "RPBE single point on a slab in our DFT code, with a search for lower electronic states, 10 runs (64 to 73 atoms): 34 to 71 s each on 16 vCPUs (AMD EPYC, Intel Xeon).", "rev-vdW-DF2 force constants of an adsorbate by finite differences in our DFT code, 9 runs (65 to 73 atoms): 135 to 439 s each on 16 vCPUs (AMD EPYC, Intel Xeon)."]}